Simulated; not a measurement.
{"formula": "KAgFe2I8", "space_group": "P-3", "property": "Bader charges", "method": {"name": "r²SCAN+U+rVV10 (U = 2.5 eV on Fe), with Bader's analysis of the density", "program": "our DFT code", "known_error": "In our tests on over 100 crystals, our DFT code's and VASP's mean charges of an element differed by 0.01 e in the median, and by about 0.3 e at most, in perchlorates, where our DFT code's match a calculation with all the electrons."}, "notes": ["Sites are numbered by element in the order of the structure's list, and are given only where an element's atoms differ by 0.05 e or more.", "A Bader charge is not an oxidation state: in a salt it's usually smaller, and in an alloy it also counts how the atoms share the space.", "Our own script averages the atoms' charges, and gives any maximum of the density on a bond between two like atoms of a non-metal or metalloid to those atoms.", "The values leave out spin–orbit coupling.", "The remaining notes are on the crystal's structure and ground state.", "In our tests on five chlorides and bromides, the gap in r²SCAN with a U was up to 1.5 eV too narrow.", "r²SCAN+U+rVV10 can choose the wrong magnetic order, or give one to a crystal that really has none."], "caution": "The crystal's structure or ground state is in some doubt; see the notes after the results.", "structure": {"cell": {"a": 7.206, "c": 10.226}, "sites": [["K", "1a", 0, 0, 0], ["Ag", "1b", 0, 0, 0.5], ["Fe", "2d", "1/3", "2/3", 0.251], ["I", "2d", "1/3", "2/3", 0.0015], ["I", "6g", -0.0076, 0.3279, 0.3247]], "relaxed_in": "r²SCAN+U+rVV10 (U = 2.5 eV on Fe)", "starting_structure": "a calculated one from the Alexandria database"}, "values": {"mean_charges_e": {"K": 0.9, "Ag": 0.42, "Fe": 1.12, "I": -0.44}, "charges_of_unlike_sites_e": {"I1": -0.49, "I2": -0.43}, "mean_basin_volumes_Å3": {"K": 27.6, "Ag": 20.3, "Fe": 14.3, "I": 47.9}}, "ground_state": {"method": "r²SCAN+U+rVV10", "program": "our DFT code", "energy_above_hull_meV_per_atom": 63, "magnetic_order": "antiferromagnetic"}, "notes_on_the_results": {"notes": ["The remaining notes are on the crystal's structure and ground state.", "In its magnetic order, a distortion strains the crystal by up to 0.2% and shifts atoms by up to 0.02 Å, which is averaged out in the structure that is given."]}, "run_times": {"this_property": ["Our DFT code, r²SCAN+U+rVV10 single point with Bader charges (24 atoms, 72 k-points, spin-polarised): 5.1 min on 16 vCPUs (Intel Xeon)."]}}